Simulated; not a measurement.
{"formula": "InGa3O6", "space_group": "P-1", "property": "point defect", "of": {"defect": "interstitial Ga"}, "method": {"name": "r²SCAN supercell at one k-point, searched from several starting structures in PBEsol, corrected for its size, and set against HSE06's band edges", "program": "VASP 6.6.1, with our DFT code for the band edges and the permittivity, and pydefect 0.10.1 for the correction", "known_error": "This sort of defect wasn't checked systematically, but donors' levels deeper than 0.1 eV were 0.4 eV from measured ones on average, and anion vacancies' 0.6 eV; formation energies were 0.5 eV off for Schottky and Frenkel pairs, nearly all in halides, and a like calculation of neutral oxygen vacancies was 0.8 eV off."}, "notes": ["Charges from +3 to +1 were calculated, in a supercell of 80 atoms whose images lie 9.7 Å apart. There, at one mean-value k-point, away from Γ, VASP relaxed six defect structures with PBEsol, and then, with r²SCAN, the best at each charge that the defect held. A relaxation stops, often at its first step in the second functional, once it is predicted to gain under 4 meV more in the first or 8 meV in the second, and that gain is counted. One that runs out of steps may have up to 50 meV left. The size correction (after Kumagai and Oba) uses a static permittivity of 9.4 to 12.1 by axis.", "The remaining notes are on the crystal's structure and ground state.", "The gap in r²SCAN is typically 20 to 30% too narrow, by our tests."], "caution": "Some of these results are doubtful; see the notes after them.", "structure": {"cell": {"a": 6.289, "b": 6.498, "c": 6.677, "alpha": 72, "beta": 61.95, "gamma": 75.79}, "sites": [["In", "2i", 0.0768, 0.3118, 0.195], ["Ga", "2i", 0.1081, 0.1729, 0.7089], ["Ga", "2i", 0.4052, 0.8117, 0.2941], ["Ga", "2i", 0.4222, 0.6883, 0.8169], ["O", "2i", 0.0628, 0.6664, 0.0614], ["O", "2i", 0.1295, 0.9665, 0.2635], ["O", "2i", 0.2392, 0.3233, 0.4042], ["O", "2i", 0.3013, 0.6778, 0.6035], ["O", "2i", 0.3683, 0.0101, 0.7688], ["O", "2i", 0.4555, 0.3527, 0.9321]], "relaxed_in": "r²SCAN", "starting_structure": "an ordered model of a disordered alloy, made by putting other elements into a structure from the Materials Project or the Crystallography Open Database and relaxing it with the learned potential PET-OMat"}, "values": {"host_band_gap_eV": 3.76, "stable_charges": [3, 2, 1, 0], "further_charges_may_be_stable": true, "transition_levels": [{"charges": "+3/+2", "above_valence_band_eV": 3.63, "below_conduction_band_eV": 0.13}, {"charges": "+2/+1", "above_valence_band_eV": 3.67, "below_conduction_band_eV": 0.09}, {"charges": "+1/0", "above_valence_band_eV": 3.73, "below_conduction_band_eV": 0.03, "kind": "shallow donor"}], "formation_energy_with_fermi_level_at_valence_band_top_eV": {"+3": -5.9, "+2": -2.27, "+1": 1.4, "0": 5.13}, "formation_energy_with_fermi_level_in_mid_gap_eV": -0.26, "growth_for_these_energies": {"favours_the_defect": "most", "chemical_potentials_from_elements_at_0_K_eV": {"Ga": -0.59}, "in_equilibrium_with": ["the phases into which the crystal would decompose, in its place", "solid Ga₂O₃ from the Materials Project", "solid InO from Alexandria"]}, "opposite_growth": {"chemical_potentials_from_elements_at_0_K_eV": {"Ga": -3.57}, "in_equilibrium_with": ["the phases into which the crystal would decompose, in its place", "O₂ gas at 1000 K and 1 bar", "solid InGaO₃ from the Materials Project"], "adds_to_formation_energy_eV": 2.98}, "unpaired_electrons": {"+3": 0, "+2": 1, "+1": 0}}, "ground_state": {"method": "r²SCAN", "program": "our DFT code", "energy_above_hull_meV_per_atom": 12, "magnetic_order": "none"}, "notes_on_the_results": {"notes": ["Aligned by the mean electrostatic potential, HSE06's valence-band top lies 0.84 eV below r²SCAN's, and its conduction-band bottom 0.29 eV above r²SCAN's, whose gap is 2.63 eV with the supercell's settings. Unless it is said below, a deep level stays put while those edges move, so its depth changes by that edge's shift.", "The level (+1/0) is shallow: no supercell had that charge, and a hydrogen-like model with a calculated band mass of 0.25 free-electron masses binds it by roughly 0.03 eV. At a charge of +2 the electron has a wide orbital made of the band's own states, so that electron's energy is counted from the conduction-band bottom, and moves with it from r²SCAN to HSE06.", "At a charge of +3, it has 4 O at 1.82 to 1.89 Å, and 2 Ga atoms have moved 0.7 to 0.8 Å away from it. At a charge of +2, with one unpaired electron, it has 4 O at 1.83 to 1.90 Å, and one Ga atom has moved 0.8 Å away from it. At a charge of +1, it has 2 O at 1.89 to 2.14 Å.", "These energies put the crystal 12 meV per atom above its competing phases of other formulas, which is within the functional's error, so it is taken as level with them, which narrows the chemical potentials' range or fixes them. From its element at 0 K, whatever else that would form, it costs 0.59 eV less.", "No run was made at a charge of 0, so a deeper state there isn't ruled out. No run was made at a negative charge, since the search stops where PBEsol shows no level of the defect's own for more electrons, so such a state isn't ruled out. Not every starting structure settled in the search for a distortion that traps an electron at a charge of +3, so a lower state at a charge of +2 may have been missed.", "These further numbers aren't settled. At a charge of +2 the search for a trapped electron found one that is bound by 1.15 eV, but without the electron that structure relaxes in PBEsol to 0.12 eV below the counted one at +3. The distortion that traps the electron costs 1.36 eV, so that its light would peak at 1.25 eV.", "O₂ is taken as no richer than at 1000 K and 1 bar, and all else is at 0 K. With the Fermi level less than 1.97 eV above the valence-band top its energy is below zero, so it would form until it had pushed the Fermi level back.", "The size correction reaches 2.2 eV, so the energy at a charge of +3 is less sure. The charge +2 is stable by only 0.02 eV, which is within this method's error, so it may not be stable at all. Each charge's spin was chosen in PBEsol, at a k-point that splits degenerate levels, so a higher one may be the true one. Only its likeliest places were calculated, so a lower one may have been missed. Only the nearest neighbours are listed, so longer bonds may be left out. HSE06 often makes so wide a gap too narrow, by a few tenths of an eV or, in the widest, by over 2 eV, so levels may lie further from one edge or both than is given, and one just inside the true gap may be missed. The edges' error also passes into the formation energies of charged states, and of those with a shallow or localised carrier."]}, "run_times": {"this_property": ["Our DFT code, r²SCAN single point (20 atoms, 48 k-points): 10 s on 4 vCPUs (AMD EPYC).", "Our DFT code, HSE06 single point with band energies (20 atoms, 48 k-points, bands at 3 k-points): 2.9 min on 16 vCPUs (AMD EPYC).", "Our DFT code, r²SCAN single point with band energies (20 atoms, 100 k-points, bands at 4 k-points): 9 s on 16 vCPUs (AMD EPYC).", "Our DFT code, r²SCAN DFPT Γ-point phonons, permittivity and Born charges with their ground state (20 atoms, 80 k-points, 80-point k-mesh for the density and further k-points of its own for the field's response): 2.5 min on 16 vCPUs (AMD EPYC).", "pydefect, finite-size charge corrections, 12 runs: 2 to 6 s each on 4 vCPUs (AMD EPYC), summing to 32 s.", "Its runs, timed or not, include those on the perfect crystal, and any on an element, but not those behind its hull of competing phases."]}}